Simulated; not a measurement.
{"material": "Cu(111) on Ga-ended Ti₂GaC(0001) (211 MAX structure)", "family": "metal films on conducting carbides and nitrides", "design": {"metal": "Cu(111)", "substrate": "Ti2GaC(0001):Ga"}, "interface": "Cu(111) on Ga-ended Ti₂GaC(0001) (211 MAX structure)", "metal_structure": "fcc", "model": "A clean film on a clean face, at 0 K. It is strained to a common cell with at least six of its atoms to a layer, and never to a smaller one or a multiple of that, even where the two lattices match, so it usually meets the face at many different sites. The work of adhesion is the work to part them, or twice the metal's surface energy if that is less. The contact angle follows from it by the Young–Dupré equation.", "method": "r²SCAN+rVV10 with PAW at 450 eV, in the DFT code. The learned potential PET-MAD searched for the face's reconstruction and the film's placing, and DFT relaxed the lowest that it found, with the ceramic's lower half held and the film's outer layers rigid. There is no dipole correction. Each material's crystal and surface energy, and an insulator's band edges, were calculated once beforehand, and aren't among this design's timed runs.", "check_against_measurements": {"summary": "The work of adhesion was compared with published wetting, mostly read at second hand (Samsonov 1980, Xiao 1996, Nicholas 1998, Frage 2002, and others). Nearly all is of liquid drops, whose works were divided by 0.78, the median ratio of the liquids' measured tensions to the calculated surface energies. Only six pairs on these crystals were scored, too few for a verdict. Changes between Ag, Cu, Co and Ni on TiN were 0.89 J/m² off, against 1.68 for predicting none. The one change of substrate was 2.7 J/m² off, against a single doubtful angle for Co on ZrN, so the least change is supported only for a change of metal. On TiN and TiC, Ag, Cu, Co and Sn came out 0.5 to 1.2 J/m² too high. Pairs that reacted in the laboratory or were disputed were left out, though some are allowed here, such as Co on TiC. The angle was not scored, and the height is unchecked. Those six are all on the rock salt structure. Two that were found later, Cu on Mo₂C and Ag on Ti₂SnC, were missed by 0.1 and 0.2 J/m². The second was calculated to wet fully, so its value is just twice silver's surface energy. The other structures are unchecked, as are films of Sb, Bi and compounds.", "properties": {"work of adhesion": {"bar": "missed, with an error in a change of 1.30 J/m² where at most 0.45 was allowed, on 4 independent changes where 8 were needed", "least_change_taken_as_resolved": "1.5 J/m²"}}}, "warnings": ["This face's ending names its highest atoms, or an ionic crystal's highest cation, which needn't make up its whole outer plane."], "work_of_adhesion_J_per_m2": 3.13, "work_to_part_J_per_m2": 3.13, "work_to_part_before_sides_relax_J_per_m2": 3.23, "work_to_part_by_PET_MAD_J_per_m2": 2.68, "given_back_as_sides_relax_J_per_m2": {"film": 0.06, "ceramic": 0.04}, "contact_angle_degrees": 47, "metal_surface_energy_J_per_m2": 1.85, "ceramic_surface_energy_mean_of_both_faces_J_per_m2": 2.48, "first_layer_above_highest_ceramic_atom_angstrom": 2.05, "first_layer_to_nearest_ceramic_atom": {"Cu–Ti": {"least_angstrom": 4.2, "mean_angstrom": 4.39, "film_atoms": 13, "film_atoms_near_the_least": 12, "near_means_within_angstrom": 0.35}, "Cu–C": {"least_angstrom": 5.34, "mean_angstrom": 5.52, "film_atoms": 13, "film_atoms_near_the_least": 13, "near_means_within_angstrom": 0.35}, "Cu–Ga": {"least_angstrom": 2.37, "mean_angstrom": 2.46, "film_atoms": 13, "film_atoms_near_the_least": 13, "near_means_within_angstrom": 0.35}}, "in_the_top_angstrom_of_a_cell_of_the_bare_face": "1 Ga", "area_angstrom2": 73.0, "film_principal_strains": [0.0116, 0.0116], "angle_as_laid_between_film_shortest_in_plane_bond_and_face_shortest_repeat_degrees": 13.9, "k_mesh": [3, 3, 1], "crystals": ["Ti₂GaC is indexed in P63/mmc, with a = 3.061 Å, c = 13.313 Å, as DFT relaxed it. It started from the Materials Project's entry mp-12537, which PET-MAD relaxed first."], "structure_relaxed_by_PET_MAD": {"cell_angstrom": [[9.184, 0.0, 0.0], [-4.592, 7.953, 0.0], [0.0, 0.0, 30.389]], "elements": ["Ti", "Ti", "Ti", "Ti", "Ti", "Ti", "Ti", "Ti", "Ti", "C", "C", "C", "C", "C", "C", "C", "C", "C", "Ti", "Ti", "Ti", "Ti", "Ti", "Ti", "Ti", "Ti", "Ti", "Ga", "Ga", "Ga", "Ga", "Ga", "Ga", "Ga", "Ga", "Ga", "Ti", "Ti", "Ti", "Ti", "Ti", "Ti", "Ti", "Ti", "Ti", "C", "C", "C", "C", "C", "C", "C", "C", "C", "Ti", "Ti", "Ti", "Ti", "Ti", "Ti", "Ti", "Ti", "Ti", "Ga", "Ga", "Ga", "Ga", "Ga", "Ga", "Ga", "Ga", "Ga", "Cu", "Cu", "Cu", "Cu", "Cu", "Cu", "Cu", "Cu", "Cu", "Cu", "Cu", "Cu", "Cu", "Cu", "Cu", "Cu", "Cu", "Cu", "Cu", "Cu", "Cu", "Cu", "Cu", "Cu", "Cu", "Cu", "Cu", "Cu", "Cu", "Cu", "Cu", "Cu", "Cu", "Cu", "Cu", "Cu", "Cu", "Cu", "Cu", "Cu", "Cu", "Cu", "Cu", "Cu", "Cu", "Cu", "Cu", "Cu", "Cu", "Cu", "Cu", "Cu"], "positions_angstrom": [[1.53, 0.883, 5.5], [-0.001, 3.534, 5.5], [-1.531, 6.185, 5.5], [4.591, 0.883, 5.5], [3.06, 3.534, 5.5], [1.53, 6.185, 5.5], [7.652, 0.883, 5.5], [6.122, 3.534, 5.5], [4.591, 6.185, 5.5], [4.591, 7.953, 6.615], [7.652, 2.651, 6.615], [6.121, 5.302, 6.615], [-1.532, 7.953, 6.615], [1.529, 2.651, 6.615], [-0.001, 5.302, 6.615], [1.529, 7.953, 6.615], [4.591, 2.651, 6.615], [3.06, 5.302, 6.615], [-0.001, 1.767, 7.781], [-1.532, 4.418, 7.781], [-3.062, 7.07, 7.781], [3.06, 1.767, 7.781], [1.53, 4.418, 7.781], [-0.001, 7.07, 7.781], [6.121, 1.767, 7.781], [4.591, 4.418, 7.781], [3.06, 7.07, 7.781], [1.531, 0.884, 9.956], [0.0, 3.535, 9.956], [-1.531, 6.186, 9.956], [4.592, 0.884, 9.956], [3.061, 3.535, 9.956], [1.531, 6.186, 9.956], [7.653, 0.884, 9.956], [6.122, 3.535, 9.956], [4.592, 6.186, 9.956], [0.008, 1.776, 12.129], [-1.522, 4.412, 12.147], [-3.05, 7.062, 12.128], [3.075, 1.772, 12.153], [1.539, 4.425, 12.147], [-0.002, 7.069, 12.147], [6.119, 1.772, 12.154], [4.596, 4.408, 12.153], [3.057, 7.068, 12.129], [-4.586, 7.951, 13.252], [-1.517, 2.647, 13.294], [-3.052, 5.285, 13.283], [-1.531, 7.946, 13.294], [1.547, 2.661, 13.284], [0.005, 5.301, 13.299], [1.522, 7.955, 13.285], [4.597, 2.649, 13.332], [3.064, 5.308, 13.294], [1.517, 0.893, 14.4], [0.026, 3.525, 14.433], [-1.546, 6.173, 14.434], [4.576, 0.873, 14.457], [3.069, 3.558, 14.456], [1.535, 6.209, 14.436], [7.662, 0.862, 14.401], [6.147, 3.522, 14.455], [4.616, 6.198, 14.399], [-0.142, 1.678, 16.602], [-1.367, 4.279, 16.643], [-3.051, 7.246, 16.602], [2.632, 1.991, 16.662], [1.571, 4.614, 16.642], [-0.19, 6.989, 16.644], [6.156, 1.248, 16.662], [5.026, 4.691, 16.661], [3.224, 6.966, 16.602], [-0.701, 2.886, 18.714], [1.801, 3.382, 18.74], [0.012, 5.287, 18.622], [-1.711, 7.109, 18.711], [1.134, 0.964, 18.635], [4.201, 4.022, 18.816], [2.451, 5.871, 18.711], [0.771, 7.786, 18.741], [3.611, 1.592, 18.817], [-2.534, 4.695, 18.742], [4.888, 6.483, 18.635], [7.792, 0.469, 18.633], [6.009, 2.295, 18.817], [-0.315, 1.415, 20.742], [2.133, 1.999, 20.793], [0.376, 3.868, 20.774], [-1.394, 5.684, 20.772], [-3.174, 7.507, 20.741], [4.608, 2.636, 20.841], [2.816, 4.479, 20.81], [1.065, 6.307, 20.774], [3.906, 0.16, 20.81], [7.1, 3.267, 20.81], [5.292, 5.096, 20.795], [3.532, 6.938, 20.74], [6.396, 0.812, 20.794], [0.017, -0.013, 22.833], [2.489, 0.599, 22.833], [0.723, 2.434, 22.833], [-1.043, 4.269, 22.833], [-2.809, 6.105, 22.833], [4.962, 1.21, 22.833], [3.196, 3.046, 22.833], [1.43, 4.881, 22.833], [-0.336, 6.716, 22.833], [7.434, 1.822, 22.833], [5.668, 3.658, 22.833], [3.902, 5.493, 22.833], [2.136, 7.328, 22.833], [-0.69, 2.842, 24.889], [1.783, 3.454, 24.889], [0.017, 5.289, 24.889], [-1.749, 7.124, 24.889], [1.076, 1.006, 24.889], [4.255, 4.065, 24.889], [2.489, 5.901, 24.889], [0.723, 7.736, 24.889], [3.549, 1.618, 24.889], [-2.456, 4.677, 24.889], [4.962, 6.512, 24.889], [7.788, 0.395, 24.889], [6.022, 2.23, 24.889]]}, "structure_relaxed_by_DFT": {"cell_angstrom": [[9.184, 0.0, 0.0], [-4.592, 7.953, 0.0], [0.0, 0.0, 30.389]], "elements": ["Ti", "Ti", "Ti", "Ti", "Ti", "Ti", "Ti", "Ti", "Ti", "C", "C", "C", "C", "C", "C", "C", "C", "C", "Ti", "Ti", "Ti", "Ti", "Ti", "Ti", "Ti", "Ti", "Ti", "Ga", "Ga", "Ga", "Ga", "Ga", "Ga", "Ga", "Ga", "Ga", "Ti", "Ti", "Ti", "Ti", "Ti", "Ti", "Ti", "Ti", "Ti", "C", "C", "C", "C", "C", "C", "C", "C", "C", "Ti", "Ti", "Ti", "Ti", "Ti", "Ti", "Ti", "Ti", "Ti", "Ga", "Ga", "Ga", "Ga", "Ga", "Ga", "Ga", "Ga", "Ga", "Cu", "Cu", "Cu", "Cu", "Cu", "Cu", "Cu", "Cu", "Cu", "Cu", "Cu", "Cu", "Cu", "Cu", "Cu", "Cu", "Cu", "Cu", "Cu", "Cu", "Cu", "Cu", "Cu", "Cu", "Cu", "Cu", "Cu", "Cu", "Cu", "Cu", "Cu", "Cu", "Cu", "Cu", "Cu", "Cu", "Cu", "Cu", "Cu", "Cu", "Cu", "Cu", "Cu", "Cu", "Cu", "Cu", "Cu", "Cu", "Cu", "Cu", "Cu", "Cu"], "positions_angstrom": [[1.53, 0.883, 5.5], [-0.001, 3.534, 5.5], [-1.531, 6.185, 5.5], [4.591, 0.883, 5.5], [3.06, 3.534, 5.5], [1.53, 6.185, 5.5], [7.652, 0.883, 5.5], [6.122, 3.534, 5.5], [4.591, 6.185, 5.5], [4.591, 7.953, 6.615], [7.652, 2.651, 6.615], [6.121, 5.302, 6.615], [-1.532, 7.953, 6.615], [1.529, 2.651, 6.615], [-0.001, 5.302, 6.615], [1.529, 7.953, 6.615], [4.591, 2.651, 6.615], [3.06, 5.302, 6.615], [-0.001, 1.767, 7.781], [-1.532, 4.418, 7.781], [-3.062, 7.07, 7.781], [3.06, 1.767, 7.781], [1.53, 4.418, 7.781], [-0.001, 7.07, 7.781], [6.121, 1.767, 7.781], [4.591, 4.418, 7.781], [3.06, 7.07, 7.781], [1.531, 0.884, 9.956], [0.0, 3.535, 9.956], [-1.531, 6.186, 9.956], [4.592, 0.884, 9.956], [3.061, 3.535, 9.956], [1.531, 6.186, 9.956], [7.653, 0.884, 9.956], [6.122, 3.535, 9.956], [4.592, 6.186, 9.956], [0.005, 1.771, 12.146], [-1.526, 4.413, 12.158], [-3.057, 7.064, 12.146], [3.07, 1.77, 12.162], [1.536, 4.423, 12.158], [-0.004, 7.069, 12.158], [6.119, 1.771, 12.163], [4.593, 4.411, 12.162], [3.058, 7.07, 12.146], [-4.589, 7.953, 13.267], [-1.522, 2.647, 13.297], [-3.057, 5.287, 13.292], [-1.534, 7.95, 13.297], [1.545, 2.66, 13.291], [0.002, 5.302, 13.296], [1.519, 7.958, 13.292], [4.594, 2.651, 13.325], [3.064, 5.309, 13.296], [1.519, 0.888, 14.418], [0.019, 3.527, 14.439], [-1.542, 6.175, 14.439], [4.574, 0.879, 14.458], [3.07, 3.556, 14.456], [1.532, 6.202, 14.439], [7.659, 0.868, 14.419], [6.14, 3.518, 14.458], [4.606, 6.196, 14.418], [-0.117, 1.707, 16.587], [-1.372, 4.304, 16.626], [-3.039, 7.211, 16.587], [2.723, 1.983, 16.636], [1.555, 4.598, 16.625], [-0.165, 6.99, 16.625], [6.12, 1.348, 16.639], [4.967, 4.626, 16.639], [3.177, 6.983, 16.588], [-0.686, 2.904, 18.684], [1.805, 3.373, 18.712], [0.013, 5.292, 18.64], [-1.709, 7.09, 18.683], [1.145, 0.955, 18.596], [4.174, 4.022, 18.798], [2.432, 5.88, 18.684], [0.78, 7.799, 18.714], [3.623, 1.572, 18.798], [-2.546, 4.699, 18.715], [4.872, 6.482, 18.597], [7.796, 0.489, 18.598], [6.02, 2.32, 18.804], [-0.311, 1.422, 20.695], [2.138, 2.0, 20.754], [0.384, 3.87, 20.746], [-1.4, 5.679, 20.745], [-3.174, 7.506, 20.694], [4.605, 2.638, 20.81], [2.808, 4.488, 20.779], [1.058, 6.318, 20.746], [3.903, 0.155, 20.779], [7.107, 3.271, 20.78], [5.286, 5.096, 20.755], [3.526, 6.943, 20.695], [6.393, 0.819, 20.756], [0.015, -0.014, 22.786], [2.487, 0.598, 22.786], [0.721, 2.433, 22.786], [-1.045, 4.269, 22.786], [-2.811, 6.104, 22.786], [4.96, 1.21, 22.786], [3.194, 3.045, 22.786], [1.427, 4.88, 22.786], [-0.339, 6.716, 22.786], [7.432, 1.822, 22.786], [5.666, 3.657, 22.786], [3.9, 5.492, 22.786], [2.134, 7.328, 22.786], [-0.692, 2.841, 24.842], [1.781, 3.453, 24.842], [0.015, 5.288, 24.842], [-1.752, 7.124, 24.842], [1.074, 1.006, 24.842], [4.253, 4.065, 24.842], [2.487, 5.9, 24.842], [0.721, 7.735, 24.842], [3.547, 1.618, 24.842], [-2.458, 4.676, 24.842], [4.96, 6.512, 24.842], [7.785, 0.394, 24.842], [6.019, 2.229, 24.842]]}, "run_times": ["search of a film's placings with PET-MAD (124 atoms): 68 s on 16 vCPUs (AMD EPYC).", "r²SCAN+rVV10 relaxation of a slab, 5 runs (52 to 124 atoms): 32 to 211 s each on 16 vCPUs (AMD EPYC)."]}